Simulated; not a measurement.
{"formula": "LiCa2Ge3", "space_group": "Pnnm", "property": "electric field gradients and quadrupole couplings", "method": {"name": "r²SCAN", "program": "dft", "known_error": "In our tests on 74 crystals, 83 quadrupole couplings of various elements lay typically 10% from the measured ones, and within 25% four times in five, though small ones can be far off."}, "notes": ["The gradients are for atoms at rest. Vzz is the tensor's principal value of largest size. A coupling is the size of eQVzz/h, for the isotope's tabulated quadrupole moment Q (Stone, IAEA, INDC(NDS)-0833, 2021). A site's number counts its element's sites in the structure's order."], "caution": "Some of these results are doubtful; see the notes after them.", "values": {"sites": {"Li": {"Vzz_1e21_V_per_m2": 0.01}, "Ca1": {"Vzz_1e21_V_per_m2": -1.47, "asymmetry": 0.13, "isotope": "43Ca", "quadrupole_coupling_size_MHz": 1.45, "highest_NQR_line_MHz": 0.31}, "Ca2": {"Vzz_1e21_V_per_m2": -0.68, "asymmetry": 0.93, "isotope": "43Ca", "quadrupole_coupling_size_MHz": 0.673, "highest_NQR_line_MHz": 0.131}, "Ge1": {"Vzz_1e21_V_per_m2": -8.41, "asymmetry": 0.99, "isotope": "73Ge", "quadrupole_coupling_size_MHz": 39.9, "highest_NQR_line_MHz": 6.09}, "Ge2": {"Vzz_1e21_V_per_m2": 7.88, "asymmetry": 0.74, "isotope": "73Ge", "quadrupole_coupling_size_MHz": 37.3, "highest_NQR_line_MHz": 5.94}, "Ge3": {"Vzz_1e21_V_per_m2": 4.92, "asymmetry": 0.77, "isotope": "73Ge", "quadrupole_coupling_size_MHz": 23.3, "highest_NQR_line_MHz": 3.69}}}, "structure": {"cell": {"a": 10.7, "b": 11.352, "c": 4.41}, "sites": [["Li", "4g", 0.1379, 0.2178, 0], ["Ca", "4g", 0.1782, 0.9287, 0], ["Ca", "4g", 0.4472, 0.1478, 0], ["Ge", "4g", 0.1107, 0.4555, 0], ["Ge", "4g", 0.2438, 0.6412, 0], ["Ge", "4g", 0.4715, 0.6043, 0]], "relaxed_in": "r²SCAN", "starting_structure": "a measured one from the Crystallography Open Database"}, "ground_state": {"method": "r²SCAN", "program": "dft", "energy_above_hull_meV_per_atom": 0, "magnetic_order": "none"}, "notes_on_the_results": {"notes": ["At Ca1, Ca2, Ge1, Ge2 and Ge3, a coarser mesh of k-points may change the gradient by up to a quarter, or by 0.04 × 10²¹ V/m² where it is small.", "At Li the asymmetry comes out as 0.83, with Vzz at 66° to its shortest bond (to Ge), and 7Li's coupling and highest NQR line as 0.0069 and 0.0038 MHz. Only Vzz is given as a value, and it shows only that the gradient is near zero, since in a metal so small a one may be mostly the k-mesh's noise.", "Where the asymmetry is near 1, Vzz's sign and axis say little.", "The remaining notes are on the crystal's structure and ground state.", "Learned potentials relaxed some other structures of this formula and put them higher, and DFT didn't calculate them, so one may still be lower."]}, "run_times": {"this_property": ["r²SCAN single point with electric field gradients, 2 runs (24 atoms): 21 s (192 k-points) and 33 s (352 k-points) on 16 vCPUs (AMD EPYC)."]}}